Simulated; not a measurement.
{"formula": "Hf2Cu2Sn", "space_group": "P4/mbm", "property": "electric field gradients and quadrupole couplings", "method": {"name": "r²SCAN", "program": "dft", "known_error": "In our tests on 74 crystals, 83 quadrupole couplings of various elements lay typically 10% from the measured ones, and within 25% four times in five, though small ones can be far off."}, "notes": ["The gradients are for atoms at rest. Vzz is the tensor's principal value of largest size. A coupling is the size of eQVzz/h, for the isotope's tabulated quadrupole moment Q (Stone, IAEA, INDC(NDS)-0833, 2021).", "Spin–orbit coupling is left out, which can move the gradients at and beside Hf and Sn. In our tests it moved some heavy elements' by next to nothing, and Bi's in Bi₂Se₃ by over half."], "caution": "Some of these results are doubtful; see the notes after them.", "values": {"sites": {"Hf": {"Vzz_1e21_V_per_m2": -25.0, "asymmetry": 0.5, "isotope": "177Hf", "quadrupole_coupling_size_MHz": 2035, "highest_NQR_line_MHz": 424}, "Cu": {"Vzz_1e21_V_per_m2": 5.14, "asymmetry": 0.86, "Vzz_axis": "at right angles to c", "isotope": "63Cu", "quadrupole_coupling_size_MHz": 27.3, "highest_NQR_line_MHz": 15.3}, "Sn": {"Vzz_1e21_V_per_m2": 1.57, "asymmetry": 0.0}}}, "structure": {"cell": {"a": 6.652, "c": 3.969}, "sites": [["Hf", "4g", 0.165, 0.665, 0], ["Cu", "4h", 0.3734, 0.8734, 0.5], ["Sn", "2b", 0, 0, 0.5]], "relaxed_in": "r²SCAN", "starting_structure": "a calculated one from the Alexandria database"}, "ground_state": {"method": "r²SCAN", "program": "dft", "energy_above_hull_meV_per_atom": 0, "magnetic_order": "none"}, "notes_on_the_results": {"notes": ["By Löwdin's projections, Cu's d orbitals hold 9.65 electrons, and dxy + dx²−y² − (dxz + dyz)/2 − dz² is −0.01, with z along the axis of Vzz. These counts move charge from anions to cations, so they compare only between sites with like neighbours, and to about 0.03 electron. A positive imbalance makes Vzz more positive, but uneven p orbitals, which aren't counted, often outweigh it.", "At Hf and Sn, a coarser mesh of k-points may change the gradient by up to a quarter, or by 0.04 × 10²¹ V/m² where it is small.", "Where the asymmetry is near 1, Vzz's sign and axis say little."]}, "run_times": {"this_property": ["r²SCAN single point with electric field gradients (10 atoms, 2,268 k-points): 25 s on 16 vCPUs (AMD EPYC).", "r²SCAN single point with electric field gradients (10 atoms, 1,078 k-points): 46 s on 4 vCPUs (AMD EPYC).", "r²SCAN single point (10 atoms, 504 k-points): 40 s on 4 vCPUs (AMD EPYC).", "Together these used 12 vCPU-minutes."]}}